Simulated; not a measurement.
{"material": "amorphous Si₇₈Zr₂₂ oxide", "nominal_atomic_percent": {"O": 66.67, "Si": 26.0, "Zr": 7.33}, "how_its_cells_were_made": "The learned potential PET-MAD-S 1.6 cooled 6 melts of about 100 atoms (starting temperature 4000 to 4300 K) at 88 to 96 K/ps, with its pressure corrected to DFT's, to 45% of their starting temperature, and then to 300 K in a few ps. VASP, in r²SCAN+rVV10 without spin, then relaxed each glass's atoms and volume at 0 K. Springs kept the hot anions from pairing. So fast a quench leaves more disorder than a real glass has, and the composition may really crystallise or unmix.", "cell": "Number 2 of 6. One cell's values scatter about the glass's.", "atoms_in_the_cell": {"O": 68, "Si": 26, "Zr": 8}, "structure": {"method": "A learned potential's quench, last relaxed in r²SCAN+rVV10 by our DFT code.", "cubic_cell_side_angstrom": 11.466, "positions_angstrom": {"O": [[2.06, 3.77, 11.04], [8.42, 7.43, 8.34], [9.1, 5.24, 0.64], [6.02, 0.52, 3.9], [7.59, 11.27, 9.21], [10.81, 6.43, 8.16], [6.17, 3.03, 3.01], [5.01, 7.37, 0.63], [10.4, 0.64, 1.41], [9.14, 2.21, 8.45], [2.65, 3.6, 5.68], [7.51, 3.08, 10.35], [8.75, 0.53, 3.48], [10.74, 11.37, 8.8], [4.59, 4.92, 3.69], [4.23, 10.69, 10.81], [4.86, 1.18, 6.74], [8.91, 10.05, 6.48], [9.88, 7.35, 1.87], [2.11, 11.18, 2.4], [2.2, 9.86, 7.14], [6.31, 9.09, 10.27], [7.31, 1.06, 6.53], [5.44, 1.4, 9.95], [7.05, 5.18, 4.6], [2.79, 8.79, 0.52], [1.44, 2.27, 2.49], [6.39, 9.32, 2.01], [6.27, 6.42, 6.84], [3.0, 8.85, 9.38], [5.75, 3.21, 5.54], [4.82, 3.76, 10.23], [3.04, 1.36, 0.58], [9.26, 9.83, 1.91], [2.61, 2.0, 8.58], [7.85, 7.61, 5.21], [2.54, 6.11, 4.72], [4.12, 10.35, 5.35], [3.08, 6.62, 2.18], [7.29, 9.78, 4.41], [3.86, 1.66, 3.03], [1.58, 5.2, 8.94], [0.09, 5.56, 11.05], [5.89, 6.7, 9.73], [8.84, 5.57, 6.55], [9.82, 8.81, 4.2], [4.72, 7.51, 4.01], [2.09, 0.53, 5.72], [1.71, 9.65, 4.54], [5.97, 0.82, 1.45], [8.05, 11.28, 0.43], [10.46, 10.14, 11.02], [6.26, 3.08, 8.06], [1.76, 7.34, 7.5], [1.52, 10.73, 10.49], [0.77, 4.37, 3.95], [10.12, 3.3, 10.71], [2.66, 6.35, 11.08], [0.74, 5.18, 6.41], [0.31, 9.15, 2.42], [8.89, 4.85, 9.04], [6.1, 9.54, 7.18], [7.71, 7.4, 0.11], [10.54, 2.4, 3.5], [0.4, 9.03, 8.96], [7.48, 6.54, 2.46], [11.19, 4.02, 1.59], [11.31, 11.35, 3.76]], "Si": [[0.28, 3.29, 2.88], [6.17, 2.2, 6.74], [1.02, 10.35, 3.26], [2.59, 1.24, 2.09], [10.5, 4.53, 0.25], [3.71, 6.3, 3.64], [2.54, 10.43, 5.68], [10.24, 8.71, 2.63], [6.06, 2.91, 9.68], [1.7, 4.8, 5.18], [6.2, 7.63, 11.01], [7.49, 6.1, 5.85], [8.94, 3.33, 9.59], [9.26, 6.07, 8.06], [5.89, 4.11, 4.2], [1.84, 8.76, 8.24], [1.61, 5.23, 10.56], [8.61, 9.13, 5.23], [10.25, 0.88, 3.05], [0.85, 6.03, 7.77], [8.54, 6.61, 1.25], [3.37, 7.28, 0.72], [5.44, 1.58, 2.8], [9.61, 10.89, 0.67], [2.9, 9.82, 10.71], [0.06, 10.38, 9.8]], "Zr": [[3.32, 2.41, 10.41], [5.92, 10.91, 5.84], [6.5, 7.85, 8.24], [8.93, 0.27, 7.95], [6.22, 11.14, 10.73], [2.96, 1.96, 6.69], [6.49, 7.95, 3.37], [7.3, 11.03, 2.51]]}}, "density": {"method": "The volume that VASP's r²SCAN+rVV10 gave after the learned potential's quench.", "known_error": "It was 4% from the measured density (root mean square) in 45 oxide glasses and dense films.", "g_per_cm3": 2.81}, "thermal_conductivity": {"method": "Calculated by the harmonic theory of Allen and Feldman, in r²SCAN+rVV10 without spin, by our plane-wave PAW DFT code. That relaxed the cell's atoms again at its volume, to 0.003 eV/Å, and found its force constants by perturbation theory, at 500 eV and Γ. They were interpolated to 4×4×4 wavevectors, with the long-ranged forces of the Born charges. A mode's diffusivity sums its couplings to the others by the heat flux, and we gave that sum's delta function a Gaussian's standard deviation of 1.4 meV, which is four spacings of the lower half of the modes. The modes have Bose–Einstein statistics, and the structure is frozen at every temperature. Anharmonicity, the long free paths of sound waves, any electrons' heat and a film's interfaces are left out.", "known_error": "It usually reads low, and it failed its check on films. For about 55 bulk oxide glasses at room temperature, it gave a median 0.8 of the measured value, and 0.65 to 1.1 for eight in ten. About a quarter of those were measured as diffusivities, which we multiplied by our own heat capacities. For 19 oxide and nitride films the median was 0.8 too, but that range was 0.5 to 1.6, and it predicted the changes between one laboratory's films no better than assuming none. In–Zn and In–Ga–Zn oxides read 0.45 to 0.75, and no oxide of Hf or Zr could be checked. Other temperatures are nearly unchecked, and the cold values can be much lower still, as Si₃N₄'s was at 100 K.", "at_300_k_w_per_m_k": 0.755, "along_x_y_and_z_at_300_k_w_per_m_k": [0.781, 0.718, 0.766], "by_temperature_w_per_m_k": {"100 K": 0.402, "150 K": 0.54, "200 K": 0.634, "250 K": 0.703, "300 K": 0.755, "400 K": 0.829, "500 K": 0.876, "600 K": 0.907}}, "dielectric_response": {"method": "Perturbation theory in r²SCAN+rVV10 by our DFT code, on a shifted 2×2×2 mesh, with the ions' part from the harmonic modes at Γ. One soft mode can dominate that part in a cell.", "known_error": "These weren't themselves checked against measurements. In 356 oxide cells both constants were a median 2% above those of a method in VASP, whose static constant erred by about 25% against measured oxides. That one was 1.6 to 1.8 times too high for five of nine films with much La or Zr, and only 0.4 to 0.6 of the four highest measured constants, those of Nb₂O₅, SrTa₂O₆, LaLuO₃ and a bismuth borate.", "electronic_dielectric_constant": 2.53, "static_dielectric_constant": 5.46, "mean_born_charges_e": {"O": -1.78, "Si": 3.33, "Zr": 4.27}}, "run_times": ["r²SCAN+rVV10 relaxation, perturbation theory with a field and Allen–Feldman sums in our DFT code (102 atoms): 514 s on 16 vCPUs (AMD EPYC)."]}